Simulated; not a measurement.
{"material": "amorphous Si₇₀Y₁₆B₁₄ oxide", "nominal_atomic_percent": {"B": 4.91, "O": 64.91, "Si": 24.56, "Y": 5.61}, "how_its_cells_were_made": "The learned potential PET-MAD-S 1.6 cooled 6 melts of about 98 atoms (starting temperature 4200 to 4500 K) at 110 to 120 K/ps, with its pressure corrected to DFT's, to 45% of their starting temperature, and then to 300 K in a few ps. VASP, in r²SCAN+rVV10 without spin, then relaxed each glass's atoms and volume at 0 K. Springs kept the hot anions from pairing. So fast a quench leaves more disorder than a real glass has, and the composition may really crystallise or unmix.", "caution": "Some of these results are doubtful; see the notes after them.", "cells": 6, "density": {"method": "The volume that VASP's r²SCAN+rVV10 gave after the learned potential's quench.", "known_error": "It was 4% from the measured density (root mean square) in 45 oxide glasses and dense films.", "g_per_cm3": 2.67}, "thermal_conductivity": {"method": "Calculated by the harmonic theory of Allen and Feldman, in r²SCAN+rVV10 without spin, by our plane-wave PAW DFT code. That relaxed each cell's atoms again at its volume, to 0.003 eV/Å, and found its force constants by perturbation theory, at 500 eV and Γ. They were interpolated to 4×4×4 wavevectors, with the long-ranged forces of the Born charges. A mode's diffusivity sums its couplings to the others by the heat flux, and we gave that sum's delta function a Gaussian's standard deviation of 1.4 to 1.5 meV, which is four spacings of the lower half of the modes. The modes have Bose–Einstein statistics, and the structure is frozen at every temperature. Anharmonicity, the long free paths of sound waves, any electrons' heat and a film's interfaces are left out.", "known_error": "It usually reads low, and it failed its check on films. For about 55 bulk oxide glasses at room temperature, it gave a median 0.8 of the measured value, and 0.65 to 1.1 for eight in ten. About a quarter of those were measured as diffusivities, which we multiplied by our own heat capacities. For 19 oxide and nitride films the median was 0.8 too, but that range was 0.5 to 1.6, and it predicted the changes between one laboratory's films no better than assuming none. In–Zn and In–Ga–Zn oxides read 0.45 to 0.75, and no oxide of Hf or Zr could be checked. Other temperatures are nearly unchecked, and the cold values can be much lower still, as Si₃N₄'s was at 100 K.", "numerical_tests": "In tests on three to fourteen oxide cells each, other k-points, a higher cutoff or HSE06 moved the value at 300 K by under 2%. Twice the atoms moved Al₂O₃'s by 2%, and SiO₂'s by −1 ± 8%. VASP's force constants, with our own sum, agreed within 3% in two cells.", "at_300_k_w_per_m_k": 0.72, "its_standard_error_over_the_cells": 0.01, "by_cell_at_300_k_w_per_m_k": {"1": 0.724, "2": 0.677, "3": 0.736, "4": 0.697, "5": 0.739, "6": 0.747}, "thermal_diffusivity_at_300_k_mm2_per_s": 0.405, "by_temperature_w_per_m_k": {"100 K": 0.38, "150 K": 0.511, "200 K": 0.602, "250 K": 0.669, "300 K": 0.72, "400 K": 0.792, "500 K": 0.838, "600 K": 0.868}}, "minimum_thermal_conductivity": {"method": "Cahill and Pohl's formula, for comparison, with the speeds of sound from Voigt's averages of VASP's r²SCAN+rVV10 elastic constants. For those a learned potential proposed how the ions follow a strain.", "known_error": "For about 75 oxides and nitrides, the value at 300 K was a median 1.0 times the measured one, and 0.7 to 1.6 for eight in ten. Such cells' Young's moduli average about a fifth under the measured ones, so the speeds are probably a tenth low.", "longitudinal_and_transverse_speeds_km_per_s": [5.14, 2.95], "at_300_k_w_per_m_k": 0.94, "at_high_temperature_w_per_m_k": 1.0}, "thermodynamics": {"method": "Our harmonic sums over the same r²SCAN+rVV10 modes of our DFT code, at constant volume.", "known_error": "They weren't checked against measurements. They leave out anharmonicity, expansion, the glass transition and the configurational entropy.", "heat_capacity_j_per_g_k": {"100 K": 0.254, "150 K": 0.386, "200 K": 0.496, "250 K": 0.588, "300 K": 0.665, "400 K": 0.783, "500 K": 0.863, "600 K": 0.918}, "vibrational_entropy_at_300_k_j_per_k_and_mole_of_atoms": 15.2, "zero_point_energy_mev_per_atom": 101.0}, "vibrations": {"method": "Our sums over the same harmonic r²SCAN+rVV10 modes and Allen–Feldman diffusivities of our DFT code, with the cells pooled. A participation ratio is 1 where all atoms share a mode's energy equally.", "known_error": "They weren't checked against measurements. In four cells of various glasses, VASP's wavenumbers agreed within about 5 cm⁻¹ (root mean square). So small a cell describes the lowest band poorly, and overstates a localised mode's participation ratio.", "columns": ["per cent of the modes", "their mean diffusivity in mm²/s", "per cent of the conductivity at 300 K", "their mean participation ratio at Γ", "per cent of the infrared intensity at Γ, by the Born charges of every cell"], "by_wavenumber_per_cm": {"0 to 100": [7.2, 0.759, 21.9, 0.35, 0.3], "100 to 200": [13.0, 0.569, 28.9, 0.4, 1.2], "200 to 300": [12.0, 0.394, 17.0, 0.42, 2.2], "300 to 400": [12.2, 0.328, 12.9, 0.45, 4.9], "400 to 500": [11.1, 0.285, 8.9, 0.41, 8.4], "500 to 600": [6.5, 0.21, 3.3, 0.34, 4.4], "600 to 700": [5.2, 0.215, 2.1, 0.29, 3.5], "700 to 800": [5.5, 0.231, 2.0, 0.26, 3.5], "800 to 900": [5.1, 0.12, 0.8, 0.18, 6.0], "900 to 1000": [5.5, 0.102, 0.5, 0.12, 15.1], "1000 to 1100": [7.2, 0.183, 0.9, 0.18, 23.8], "1100 to 1200": [5.5, 0.257, 0.7, 0.16, 14.1], "1200 to 1300": [1.7, 0.139, 0.1, 0.07, 3.1], "1300 to 1400": [1.0, 0.09, 0.0, 0.04, 3.7], "1400 to 1500": [1.0, 0.107, 0.0, 0.03, 4.9], "1500 to 1600": [0.3, 0.055, 0.0, 0.02, 0.7], "2000 to 2100": [0.1, 0.007, 0.0, 0.02, 0.2]}}, "dielectric_response": {"method": "Perturbation theory in r²SCAN+rVV10 by our DFT code, on a shifted 2×2×2 mesh, with the ions' part from the harmonic modes at Γ. One soft mode can dominate that part in a cell, so these are medians over every cell.", "known_error": "These weren't themselves checked against measurements. In 356 oxide cells both constants were a median 2% above those of a method in VASP, whose static constant erred by about 25% against measured oxides. That one was 1.6 to 1.8 times too high for five of nine films with much La or Zr, and only 0.4 to 0.6 of the four highest measured constants, those of Nb₂O₅, SrTa₂O₆, LaLuO₃ and a bismuth borate.", "electronic_dielectric_constant": 2.39, "static_dielectric_constant": 5.5, "mean_born_charges_e": {"B": 2.19, "O": -1.69, "Si": 3.24, "Y": 3.49}}, "notes_on_the_results": {"caution": ["In these cells, as last relaxed in r²SCAN+rVV10 by our DFT code, boron has only two neighbours within 2 Å at 1 of 29 sites. The learned potential's fast quench often leaves such atoms, which a real glass needn't have. In r²SCAN+rVV10, cells with them typically have a harmonic mode at 1,800 to 2,100 cm⁻¹, which cells without them lack."]}, "run_times": ["r²SCAN+rVV10 relaxation, perturbation theory with a field and Allen–Feldman sums in our DFT code, 6 runs (97 to 102 atoms): 388 to 478 s each on 16 vCPUs (AMD EPYC)."]}